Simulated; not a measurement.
{"formula": "KScMo2O8", "space_group": "P-3m1", "property": "quasiparticle band gap", "method": {"name": "G₀W₀ from r²SCAN, without phonons or spin–orbit coupling, but for the values that name the coupling", "program": "dft", "known_error": "In our tests on 47 oxides of early transition metals, G₀W₀ from r²SCAN was nearly always too wide: by 0.3 eV on average against ten band gaps, and by 1.2 against 37 edges of absorption. With Ti, V or Cr that is probably partly because our basis is incomplete."}, "notes": ["For the gap with spin–orbit coupling, each band edge is moved as the coupling moves it in r²SCAN.", "Excitons absorb light below this gap: by some tens of meV in a covalent semiconductor, by up to several tenths of an eV in an oxide, and by 1 to 4 eV where molecular ions or separate groups, such as NO₂⁻ or VO₄³⁻, hold them.", "The DFT code gives the quasiparticle levels, and our own scripts extrapolate them in plane waves and k-points and interpolate them onto a denser mesh of k-points."], "caution": "Some of these results are doubtful; see the notes after them.", "values": {"band_gap_eV": 6.35, "gap_type": "direct, or nearly so", "valence_top_at": "Γ", "conduction_bottom_at": "Γ", "least_direct_gap_eV": 6.35, "numerical_error_eV": 0.06, "quasiparticle_weight_at_valence_top": 0.75, "quasiparticle_weight_at_conduction_bottom": 0.79, "gap_between_the_same_states_in_r²SCAN_eV": 4.11, "gap_between_the_same_states_with_bare_exchange_eV": 14.7, "band_gap_with_spin_orbit_eV": 6.33, "least_direct_gap_with_spin_orbit_eV": 6.33}, "structure": {"cell": {"a": 5.793, "c": 7.171}, "sites": [["K", "1a", 0, 0, 0], ["Sc", "1b", 0, 0, 0.5], ["Mo", "2d", "1/3", "2/3", 0.2441], ["O", "2d", "1/3", "2/3", 0.0042], ["O", "6i", 0.1652, 0.8348, 0.3232]], "relaxed_in": "r²SCAN", "starting_structure": "a calculated one from the Materials Project"}, "ground_state": {"method": "r²SCAN", "program": "dft", "energy_above_hull_meV_per_atom": 0, "band_gap_eV": 4.11, "magnetic_order": "none"}, "notes_on_the_results": {"notes": ["Other k-points, in another valley or along a flat band, lie so near an edge in energy that whether the gap is direct is too close to tell. Taken at face value, the valence band is about as high at A as at Γ.", "On 36 k-points, with the screening and the empty bands cut off at 100 eV, G₀W₀'s gap is an unconverged 6.22 eV. Extrapolating the mesh, from 18 and 36 points, changes that by −0.02 eV. Extrapolating the basis, by runs with harder PAW files and cutoffs of up to 260 eV on a coarser mesh, and by a remainder that is fitted to higher cutoffs in small cells, changes it by +0.14 eV. The numerical error is about ±0.06 eV, mostly from the basis.", "Spin–orbit coupling changes r²SCAN's gap by under 0.02 eV."]}, "run_times": {"this_property": ["G₀W₀@r²SCAN quasiparticle energies with their ground state, 5 runs (12 atoms): from 24 s (36 k-points, 521 bands, 100 eV screening cutoff) to 87 s (2×2×2 k-mesh, 1,051 bands, 165 eV screening cutoff) on 4 vCPUs, summing to 3.7 min.", "G₀W₀@r²SCAN quasiparticle energies with their ground state (12 atoms, 2×2×2 k-mesh, 2,032 bands, 260 eV screening cutoff): 86 s on 16 vCPUs (Intel Xeon).", "r²SCAN single point with band energies (12 atoms, 4×4×4 k-mesh, bands at 8 k-points): 5 s on 4 vCPUs (AMD EPYC).", "r²SCAN+SOC single point with band energies (12 atoms, 4×4×4 k-mesh, with a search for the band edges over many further k-points): 7 s on 16 vCPUs (Intel Xeon).", "Together these used 40 vCPU-minutes."]}}